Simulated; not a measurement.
{"formula": "Pd4CuSb", "space_group": "C2/m", "property": "orbital make-up of the electronic states", "method": {"name": "r²SCAN, with Löwdin's projections of the states", "program": "our DFT code", "known_error": "In our tests on 61 crystals, our DFT code and VASP agreed within 0.05 eV on a centre and 1 point on a share nine times in ten, but another choice of orbitals often changes a share by 10 to 60% of itself, and typically moves a centre by 0.1 eV, or by 0.3 for an early metal's d and 0.7 for a metal's p."}, "notes": ["Our DFT code projects the states on free atoms' orbitals, made orthogonal by Löwdin's method, and our own script averages over energy, so counts and shares are approximate.", "A shell's centre is the mean energy of the middle 80% of its filled states, over all its element's atoms, and its marks are the means around their 10% and 90% points. Its count includes its share of the bonds, so a formally empty shell has one too.", "Energies are from the Fermi level, and states are counted down to −12 eV, or −17 for Sb 5s and Sb 5p. A shell may have gaps between its marks, so its centre is a mean and needn't be a level. Weight in a distant band can pull a mark far out, and the centre too.", "Densities of states are of both spins, and are converged to about 5%, except beside narrow peaks and in dips. Those at the Fermi level are averaged over about 0.1 eV, so beside a steep edge they take in its tail.", "The rest of the states lies in shells that aren't named, such as most elements' outer s, or in no orbital, as between the atoms. Most metals' empty p shells aren't projected on, so their neighbours' counts and shares take in part of that weight.", "These states are calculated without spin–orbit coupling, which would split Sb 5p."], "structure": {"cell": {"a": 8.966, "b": 3.827, "c": 5.644, "beta": 108.76}, "sites": [["Pd", "4i", 0.3329, 0, 0.1642], ["Pd", "4i", 0.3422, 0, 0.6761], ["Cu", "2a", 0, 0, 0], ["Sb", "2c", 0, 0, 0.5]], "relaxed_in": "r²SCAN", "starting_structure": "a calculated one from the Alexandria database"}, "values": {"filled_shells": {"Pd 4d": {"electrons_per_atom": 9.4, "centre_eV": -2.85, "lower_mark_eV": -4.9, "upper_mark_eV": -1.0}, "Cu 3d": {"electrons_per_atom": 9.8, "centre_eV": -2.47, "lower_mark_eV": -3.9, "upper_mark_eV": -1.3}, "Sb 5s": {"electrons_per_atom": 1.6, "centre_eV": -10.26, "lower_mark_eV": -11.6, "upper_mark_eV": -2.2}, "Sb 5p": {"electrons_per_atom": 3.2, "centre_eV": -4.87, "lower_mark_eV": -6.5, "upper_mark_eV": -1.2}}, "states_at_the_fermi_level_per_eV_per_atom": 0.38, "mean_states_per_eV_per_atom_in_ranges_from_the_fermi_level": {"−1.5 to 0 eV": 1.18, "−0.3 to 0 eV": 0.4, "0 to 0.3 eV": 0.4, "0 to 1.5 eV": 0.36}, "shares_at_the_fermi_level_percent": {"Pd 4d": 51, "Sb 5p": 19, "Cu 3d": 6, "Sb 5s": 4, "the rest": 20}, "states_at_the_fermi_level_per_eV_per_atom_of_its_element": {"Pd 4d": 0.29, "Cu 3d": 0.14, "Sb 5s": 0.096, "Sb 5p": 0.43}}, "ground_state": {"method": "r²SCAN", "program": "our DFT code", "energy_above_hull_meV_per_atom": 59, "magnetic_order": "none"}, "notes_on_the_results": {"notes": ["Within 1.5 eV of the Fermi level the density of states, per eV and atom and averaged over about 0.1 eV, is highest (2.14) at −1.05 eV. Within 1.5 eV of the Fermi level it is lowest (0.31) at the upper end of that range.", "The remaining notes are on the crystal's structure and ground state.", "Another structure of this formula, one from Alexandria in space group C2/m too but with its atoms arranged differently, lies 27 meV per atom below the crystal."]}, "run_times": {"this_property": ["Our DFT code, r²SCAN single point with density of states (6 atoms, 700 k-points, 4,332-point k-mesh for the density of states): 23 s on 16 vCPUs (AMD EPYC)."]}}